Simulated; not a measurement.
{"step": "SiCl3N(C(CH3)(NCH3))(CH3)* → SiCl2N(C(CH3)(NCH3))(CH3)* + Cl*", "face": "CoSi₂(111)", "about": "Part of a network of reactions for the thermal atomic layer deposition of CoSi2 on itself. The slab was cut from the crystal at rev-vdW-DF2's lattice (a = 5.349 Å), and is 10.7 Å thick, with its lowest 50% of atoms held and Si outermost. In rev-vdW-DF2 it had the lowest surface energy of 18 endings of 9 low-index faces that aren't polar, each in its smallest cell, at chemical potentials midway between those of the film's equilibria with its two neighbouring solids. In rev-vdW-DF2's tests of this slab with Cl, CO and an adatom, a finer k-mesh than the energies' moved an energy of adsorption by up to 0.02 eV (1.6%), a wider cell (where the site was the same) by 0.01 eV (1.2%), and more held layers by 0.09 eV (7.5%), where the percentages are of those energies' mean size.", "method": "Plane-wave PAW DFT in our DFT code. rev-vdW-DF2 made the structures and vibrations, from starts that learned potentials proposed, and r²SCAN+rVV10, optB88-vdW and RPBE are single points on those structures. optB88-vdW is close kin to rev-vdW-DF2, so their agreement shows little, and RPBE has no dispersion, so it binds large fragments too weakly. A star marks what is adsorbed. Each fragment is alone in its cell on a clean face, where a film that grows is crowded and rough. Energies are electronic, with no zero-point energy unless they say so. The slab is Co48Si96, with its lowest 72 atoms held, in a cell of 1.49 nm² by 30 Å, with a dipole correction. Its k-mesh is 2×2 shifted for structures and 3×3 shifted for energies, which are extrapolated from a Gaussian smearing of 0.2 eV. Each energy had a search for lower electronic states. rev-vdW-DF2's also tested for a magnet, and the other methods have spin only where it found one. Wavenumbers are with the slab held still, so by the reduced mass the stretch of a bond to one of its atoms is too low, by up to about half where that atom is much the lighter. Reactants and products are each at their lowest found, and apart, from runs that aren't among those timed here. For a metal complex that any cycle doses, a whole silane, H2, O2, O3 and N2O, that is only among the forms in which it lands from the gas. Free molecules and solids were relaxed in rev-vdW-DF2 too, in cells and meshes of their own, and each method has one cutoff for them and the slab. Atoms count as bonded within 1.22 times the sum of their covalent radii plus 0.1 Å, and hollows of different stacking aren't told apart.", "search": "The learned potential PET-MAD began 18 scans and 40 guesses with the bonds half made, and refined the lowest, which it also tried at 24 other places. Another learned potential climbed from 32 copies of the lowest tops. DFT tried 2 of the lowest paths, and a lower one may exist. Moves between sites and conformers are taken to be faster than the step. One calculator jumped between all these structures, which is the likely cause of any warning on its trajectory's energy.", "known_errors": ["Against 15 barriers of small molecules on Ru, Rh, Ir and NiAl, derived from measurements (three are those of functionals that match molecular beams, one of them RPBE), the mean absolute error was 0.41 eV (46% of the mean size) in rev-vdW-DF2, 0.50 (55%) in r²SCAN+rVV10, 0.35 (39%) in optB88-vdW and 0.16 (18%) in RPBE. On average rev-vdW-DF2 put the 7 from the gas 0.56 eV (77%) too low, the 5 splittings on the surface 0.29 eV (31%) too low and the 3 recombinations 0.28 eV (22%) too high. In rev-vdW-DF2, 29 differences between them of over 0.2 eV (0.87 on average) were 58% off, and 86% had the right sign. So rev-vdW-DF2 missed our pass mark (0.2 eV and 25%, with differences under 50% off and 85% right in sign). RPBE met it. Trends between faces are barely tested. No measured case had a halogen, a precursor or a large ligand, or was on Mo or a silicide.", "A random 162 steps were searched again on PET-MAD alone, about three times as hard and from another seed. In rev-vdW-DF2 its top was over 0.1 eV lower (about 14% of a typical barrier) in 24, and that much higher in 11. Only 10 of the lower ones were converged saddles that lead to the products, and those were at most 0.5 eV lower.", "As a test of the program alone, VASP made r²SCAN+rVV10 single points on the same structures for 1099 steps of smaller fragments without spin. Its barriers differed from our DFT code's by a mean 0.004 eV (0.6% of their mean size), and by at most 0.03."], "outcome": "The top is a saddle that was converged on DFT's forces, with a negative curvature along its mode. DFT relaxations from its two sides gave the structures before and after it. Those could stop at 0.05 eV/Å, so either may be a shelf and no true minimum. The saddle's mode hardly changes the reacting Si–Cl distance, so it's mainly another motion, such as a turn, a slide or an approach to the slab.", "top_above_the_reactants_eV": {"rev-vdW-DF2": 0.8, "r²SCAN+rVV10": 0.98, "optB88-vdW": 0.78, "RPBE": 0.71, "range": "0.27 eV, 33% of their mean size (0.20 eV without RPBE)"}, "top_above_the_free_molecule_eV": {"rev-vdW-DF2": 0.16, "r²SCAN+rVV10": 0.14, "optB88-vdW": 0.03, "RPBE": 2.04, "range": "2.01 eV, 339% of their mean size (0.13 eV without RPBE)", "signs": "too near zero to tell"}, "reaction_energy_eV": {"rev-vdW-DF2": -1.58, "r²SCAN+rVV10": -1.78, "optB88-vdW": -1.47, "RPBE": -1.64, "range": "0.31 eV, 19% of their mean size (0.31 eV without RPBE)", "signs": "agree"}, "rates": {"about": "By transition-state theory, at kT/h over the highest in free energy of the top and the two sides, with no tunnelling, diffusion or count of equivalent paths. Where two fragments meet, a constant is per site, and is to be multiplied by both coverages. The adsorbate's atoms vibrate harmonically on a rigid slab, with imaginary modes and those under 50 cm⁻¹ raised to that, which understates the entropy of what is loosely bound.", "°C": [200, 300, 400], "forward": {"rev-vdW-DF2_zero_point_change_to_the_top_eV": -0.04, "rev-vdW-DF2_prefactor_over_the_top_at_300_°C_per_s": "1.6e+13", "log10_rate_constant_per_s": {"rev-vdW-DF2": [5.0, 6.5, 7.6], "r²SCAN+rVV10": [3.1, 4.9, 6.2], "optB88-vdW": [5.2, 6.7, 7.7], "RPBE": [6.0, 7.3, 8.2], "range": [2.9, 2.4, 2.0], "range_without_RPBE": [2.1, 1.8, 1.5]}}, "backward": {"rev-vdW-DF2_zero_point_change_to_the_top_eV": -0.05, "rev-vdW-DF2_prefactor_over_the_top_at_300_°C_per_s": "2.5e+12", "log10_rate_constant_per_s": {"rev-vdW-DF2": [-12.5, -8.1, -5.0], "r²SCAN+rVV10": [-16.5, -11.5, -7.9], "optB88-vdW": [-11.1, -7.0, -4.1], "RPBE": [-12.2, -7.9, -4.8], "range": [5.4, 4.5, 3.8], "range_without_RPBE": [5.4, 4.5, 3.8]}}, "from_the_gas": {"about": "Of an ideal gas that is trapped at every collision, and then either leaves or takes this step, on 15 sites a nm².", "collisions_per_site_and_s_at_10_Pa": [5400.0, 5000.0, 4600.0], "log10_chance_per_collision": {"rev-vdW-DF2": [-9.5, -9.1, -8.8], "r²SCAN+rVV10": [-9.3, -9.0, -8.7], "optB88-vdW": [-8.2, -8.0, -7.8], "RPBE": [-29.6, -25.7, -22.9], "range": [21.4, 17.7, 15.1], "range_without_RPBE": [1.3, 1.1, 1.0]}}}, "in_rev-vdW-DF2": {"apart": {"SiCl3N(C(CH3)(NCH3))(CH3)*": "N to 1 Co and 1 Si; C to 1 Si", "SiCl2N(C(CH3)(NCH3))(CH3)*": "N to 1 Si; Si to 1 Co and 3 Si", "Cl*": "Cl to 1 Co and 1 Si"}, "along_the_path": {"before": {"eV_against_the_top_on_the_structures_mesh": -0.79, "parting_Si16–Cl19_Å": 2.03, "bonded": "N to 1 Si"}, "top": {"eV_against_the_top_on_the_structures_mesh": 0.0, "parting_Si16–Cl19_Å": 2.19, "bonded": "N to 1 Si; Si to 1 Si"}, "after": {"eV_against_the_top_on_the_structures_mesh": -1.17, "parting_Si16–Cl19_Å": 3.98, "bonded": "N to 1 Si; Si to 1 Si; Cl to 1 Si"}}, "at_the_top": {"bonds_to_the_slab_Å": {"N5–Si(s)": [1.85], "Si16–Si(s)": [2.58]}, "own_bonds_Å": {"C1–N5": 1.47, "N5–C6": 1.38, "C6–C7": 1.5, "C6–N11": 1.32, "N11–C12": 1.46, "N11–Si16": 1.95, "Si16–Cl17": 2.1, "Si16–Cl18": 2.15, "Si16–Cl19": 2.19}, "bader_charge_e": -0.67, "bader_charges_e": {"C1": 0.31, "N5": -1.36, "C6": 1.0, "C7": -0.0, "N11": -1.34, "C12": 0.31, "Si16": 2.26, "Cl17": -0.73, "Cl18": -0.72, "Cl19": -0.7}, "work_function_eV": {"clean": 5.15, "with_it": 5.04}, "largest_move_of_a_slab_atom_Å": 0.18, "wavenumbers_cm-1": "30i 29 55 68 85 108 115 128 149 160 168 181 189 213 216 226 240 252 281 331 360 393 403 420 469 495 602 618 822 921 984 1045 1055 1075 1084 1128 1140 1295 1335 1360 1395 1398 1410 1415 1415 1432 1434 1513 2897 2909 2927 2974 2978 2978 3008 3038 3040", "structure_Å": "C1 0.00 0.00 2.57; H2 1.00 0.14 2.13; H3 0.12 -0.16 3.65; H4 -0.58 0.93 2.41; N5 -0.61 -1.19 1.96; C6 -1.79 -1.64 2.52; C7 -2.84 -0.67 2.96; H8 -2.69 0.32 2.52; H9 -2.83 -0.58 4.06; H10 -3.84 -1.02 2.69; N11 -1.99 -2.93 2.69; C12 -0.86 -3.83 2.91; H13 0.09 -3.27 2.85; H14 -0.98 -4.29 3.90; H15 -0.83 -4.64 2.16; Si16 -3.78 -3.69 2.73; Cl17 -3.34 -5.73 2.86; Cl18 -3.85 -3.17 4.82; Cl19 -5.97 -3.64 2.66; Si(s) -0.43 -1.44 0.15; Si(s) -3.75 -3.33 0.17"}}, "notes": ["SiCl3N(C(CH3)(NCH3))(CH3)* is taken as it lands from the gas, with no full bond from its Si to the slab. A form with one may be much lower, and may be the one in which it lands on another face.", "Whatever has over nine atoms other than H is in a wider cell than the rest. Each energy is taken against its own cell's clean slab.", "In RPBE the reactant lies above the free molecule at this structure, so that method's rates here mean little."], "run_times": ["a search for a fragment's poses with the learned potential PET-MAD (163 atoms): 2,315 s on 16 vCPUs (AMD EPYC).", "a search for a step's saddles with the learned potential PET-MAD (163 atoms): 3,062 s on 16 vCPUs (AMD EPYC).", "rev-vdW-DF2 search for a saddle and its ends in our DFT code, with the learned potential PET-MAD choosing the steps (163 atoms): 2,122 s on 16 vCPUs (AMD EPYC).", "rev-vdW-DF2 relaxation of a slab in our DFT code (144 atoms): 66 s on 16 vCPUs (AMD EPYC).", "rev-vdW-DF2 single point on a slab in our DFT code, with a search for lower electronic states, 3 runs (144 to 163 atoms): 41 to 1,260 s each on 16 vCPUs (AMD EPYC).", "r²SCAN+rVV10 single point on a slab in our DFT code, with a search for lower electronic states, 2 runs (144 to 163 atoms): 256 to 597 s each on 16 vCPUs (AMD EPYC).", "optB88-vdW single point on a slab in our DFT code, with a search for lower electronic states, 2 runs (144 to 163 atoms): 76 to 152 s each on 16 vCPUs (AMD EPYC).", "RPBE single point on a slab in our DFT code, with a search for lower electronic states, 2 runs (144 to 163 atoms): 65 to 117 s each on 16 vCPUs (AMD EPYC).", "searches for saddles and their ends with a learned potential, and not DFT (163 atoms): 29 s on one shared H100.", "rev-vdW-DF2 force constants of an adsorbate by finite differences in our DFT code, 4 runs (163 atoms): 818 to 1,537 s each on 16 vCPUs (AMD EPYC, Intel Xeon)."]}